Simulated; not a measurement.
{"formula": "C15H13N5O2", "space_group": "Pc", "property": "Bader charges", "method": {"name": "r²SCAN+rVV10, with Bader's analysis of the density", "program": "our DFT code", "known_error": "In our tests on over 100 crystals, our DFT code's and VASP's mean charges of an element differed by 0.01 e in the median, and by about 0.3 e at most, in perchlorates, where our DFT code's match a calculation with all the electrons."}, "notes": ["Sites are numbered by element in the order of the structure's list, and are given only where an element's atoms differ by 0.05 e or more.", "A Bader charge is not an oxidation state: in a salt it's usually smaller, and in an alloy it also counts how the atoms share the space.", "Our own script averages the atoms' charges, and gives any maximum of the density on a bond between two like atoms of a non-metal or metalloid to those atoms.", "The remaining notes are on the crystal's structure and ground state.", "In a crystal of molecules, the gap in r²SCAN+rVV10 was typically 35 to 45% narrower than by G₀W₀ in our tests."], "values": {"mean_charges_e": {"C": 0.25, "H": 0.16, "O": -1.22, "N": -0.67}, "charges_of_unlike_sites_e": {"C1": -0.03, "C2": -0.02, "C3": -0.03, "C4": -0.03, "C5": -0.03, "C6": -0.01, "C7": 0.01, "C8": 0.44, "C9": 0.4, "C10": 1.56, "C11": 0.35, "C12": 0.65, "C13": 0.01, "C14": -0.03, "C15": 0.56, "H1": 0.05, "H2": 0.07, "H3": 0.06, "H4": 0.06, "H5": 0.07, "H6": 0.11, "H7": 0.11, "H8": 0.52, "H9": 0.12, "H10": 0.1, "H11": 0.08, "H12": 0.62, "H13": 0.05, "N1": -0.66, "N2": -0.88, "N3": -0.09, "N4": -0.9, "N5": -0.84}, "mean_basin_volumes_Å3": {"C": 10.0, "H": 5.9, "O": 18.7, "N": 12.6}}, "structure": {"cell": {"a": 10.338, "b": 4.401, "c": 15.752, "beta": 106.68}, "sites": [["C", "2a", 0, 0.0106, 0], ["C", "2a", 0.0002, 0.1162, 0.1505], ["C", "2a", 0.055, 0.1588, 0.0807], ["C", "2a", 0.1849, 0.4641, 0.398], ["C", "2a", 0.1904, 0.3791, 0.8209], ["C", "2a", 0.2844, 0.2633, 0.4414], ["C", "2a", 0.2952, 0.417, 0.7837], ["C", "2a", 0.39, 0.2188, 0.4038], ["C", "2a", 0.3948, 0.3766, 0.3272], ["C", "2a", 0.5167, 0.2061, 0.159], ["C", "2a", 0.5733, 0.3734, 0.2466], ["C", "2a", 0.7259, 0.4465, 0.5481], ["C", "2a", 0.8347, 0.2322, 0.5601], ["C", "2a", 0.8914, 0.1823, 0.4904], ["C", "2a", 0.8905, 0.0779, 0.6411], ["H", "2a", 0.0422, 0.0431, 0.9453], ["H", "2a", 0.0408, 0.234, 0.2129], ["H", "2a", 0.1407, 0.31, 0.0893], ["H", "2a", 0.0994, 0.5017, 0.4235], ["H", "2a", 0.1093, 0.2236, 0.7901], ["H", "2a", 0.2822, 0.1442, 0.5011], ["H", "2a", 0.3006, 0.2915, 0.7256], ["H", "2a", 0.5432, 0.1767, 0.0336], ["H", "2a", 0.5572, 0.3825, 0.7363], ["H", "2a", 0.6816, 0.3301, 0.2718], ["H", "2a", 0.693, 0.4317, 0.9851], ["H", "2a", 0.7667, 0.2658, 0.6922], ["H", "2a", 0.8485, 0.3016, 0.4285], ["O", "2a", 0.4298, 0.0087, 0.1483], ["O", "2a", 0.841, 0.1156, 0.7108], ["N", "2a", 0.4999, 0.0309, 0.4282], ["N", "2a", 0.5108, 0.2756, 0.3124], ["N", "2a", 0.571, 0.0652, 0.3731], ["N", "2a", 0.5715, 0.2884, 0.0944], ["N", "2a", 0.671, 0.5011, 0.1107]], "relaxed_in": "r²SCAN+rVV10", "starting_structure": "a measured one from the Crystallography Open Database"}, "ground_state": {"method": "r²SCAN+rVV10", "program": "our DFT code", "energy_above_hull_meV_per_atom": 262, "magnetic_order": "none"}, "notes_on_the_results": {"notes": ["The basins leave out 5% of the cell, where the density is under 0.001 electrons per bohr³.", "The remaining notes are on the crystal's structure and ground state.", "Its volume ends 5% smaller than in the measured structure from which it began. The calculation leaves out thermal and zero-point expansion."]}, "run_times": {"this_property": ["Our DFT code, r²SCAN+rVV10 single point with Bader charges (70 atoms, 60 k-points): 44 s on 16 vCPUs (AMD EPYC)."]}}